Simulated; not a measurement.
{"formula": "Y2NBr2Cl", "space_group": "C2/m", "property": "lattice thermal conductivity", "of": {"temperature_K": 600}, "method": {"name": "the phonons' Boltzmann equation with three-phonon, four-phonon and isotope scattering, and wave-like tunnelling between branches, on forces from r²SCAN+rVV10", "program": "The DFT code, phono3py 4.13 and FourPhonon 1.3, with our own scripts for the force constants", "known_error": "In our test of r²SCAN near 300 K on 44 crystals that are bonded in three dimensions, it lay typically 13% above single crystals' measured values and 50% above polycrystals', and one in ten was off by a factor of 2."}, "notes": ["Br and Cl are ordered here on sites with like surroundings, over which a real sample may mix them at random. The conductivity is the ordered model's. Scattering by disorder is left out, so the disordered alloy's may be several times lower, above all where it mixes unlike masses.", "The conductivity is a mean over directions, for the perfect lattice as it is at 0 K, whether or not that survives to this temperature.", "The force constants were fitted to the forces in 118 randomly displaced supercells, with Born charges found by perturbation theory with r²SCAN.", "The strongest bonds set the cubic forces' share, which says little of a loosely held atom.", "The carriers' medians are weighted by the heat that each mode carries, and that of the free path needn't be the product of the other two. These medians follow whichever modes still carry the heat, so more scattering can raise them.", "The carriers' speed along a direction is only its part that way, and the figures that name no direction are of the mean.", "Branches are counted from the lowest at each wavevector.", "The phonons' mesh has 510 wavevectors, and a listed mode's share of the heat is that of all its equivalent wavevectors together. The modes nearest Γ also stand for the longer waves that the mesh misses, so their shares, and those of the lowest frequencies, depend on the mesh.", "Tunnelling between branches is in the conductivity, and is left out of the shares of the heat and of the medians.", "An element's sites are numbered in the order in which the structure lists them.", "Wavevectors q are in the reciprocal axes of the conventional cell.", "The remaining notes are on the crystal's structure and ground state.", "The gap of a halide in r²SCAN+rVV10 is typically 25 to 35% too narrow, by our tests."], "caution": "The crystal's structure or ground state is in some doubt; see the notes after the results.", "values": {"conductivity_W_per_m_K": 1.9, "conductivity_by_axis_W_per_m_K": {"a": 0.73, "b": 3.4, "c": 1.2}, "principal_conductivities_W_per_m_K": [0.63, 1.8, 3.4], "isotopically_pure_conductivity_W_per_m_K": 1.9, "conductivity_in_100_nm_grains_W_per_m_K": 1.6, "conductivity_by_axis_within_one_100_nm_grain_W_per_m_K": {"a": 0.6, "b": 2.9, "c": 0.96}, "frequency_below_which_heat_is_carried_in_100_nm_grains_cm-1": {"50%": 56, "90%": 194}, "percent_of_heat_by_the_lowest_three_branches_in_100_nm_grains": 64, "lattice_thermal_diffusivity_mm2_per_s": 1.1, "isochoric_heat_capacity_MJ_per_m3_K": 1.7, "heat_carriers": {"median_free_path_nm": 11, "median_speed_km_per_s": 2.1, "median_lifetime_ps": 5.2, "percent_of_heat_capacity_that_carries_half_the_heat": 2.0}, "heat_carriers_along_the_best_direction": {"median_speed_km_per_s": 1.9, "median_lifetime_ps": 4.4, "percent_of_heat_capacity_that_carries_half_the_heat": 2.2}, "heat_carriers_along_the_worst_direction": {"median_speed_km_per_s": 1.3, "median_lifetime_ps": 11, "percent_of_heat_capacity_that_carries_half_the_heat": 0.29}, "frequency_below_which_heat_is_carried_cm-1": {"50%": 49, "90%": 168}, "percent_of_heat_by_frequency_cm-1": {"0 to 50": 50, "50 to 100": 32, "100 to 150": 7, "150 to 200": 3, "200 to 250": 1, "250 to 300": 0, "300 to 350": 0, "350 to 400": 1, "400 to 450": 2, "over 450": 4}, "percent_of_heat_by_branch": {"1": 20, "2": 26, "3": 24, "4": 6, "5": 3, "6": 2, "7 to 36": 20}, "modes_that_carry_the_most_heat": [{"branch": 3, "at": "q = (0, 1/17, 0)", "equivalent_wavevectors": 2, "frequency_cm-1": 24, "speed_km_per_s": 4.6, "lifetime_ps": 28, "percent_of_heat": 2.6}, {"branch": 2, "at": "q = (0, 1/17, 1/5)", "equivalent_wavevectors": 4, "frequency_cm-1": 25, "speed_km_per_s": 3.1, "lifetime_ps": 23, "percent_of_heat": 2.5}, {"branch": 3, "at": "q = (0, 0, 1/5)", "equivalent_wavevectors": 2, "frequency_cm-1": 34, "speed_km_per_s": 4.6, "lifetime_ps": 13, "percent_of_heat": 1.9}, {"branch": 3, "at": "q = (1/3, 1/17, −1/5)", "equivalent_wavevectors": 4, "frequency_cm-1": 32, "speed_km_per_s": 3.7, "lifetime_ps": 12, "percent_of_heat": 1.9}, {"branch": 3, "at": "q = (0, 1/17, 1/5)", "equivalent_wavevectors": 4, "frequency_cm-1": 37, "speed_km_per_s": 4.0, "lifetime_ps": 10, "percent_of_heat": 1.8}, {"branch": 3, "at": "q = (1/3, 0, 0)", "equivalent_wavevectors": 2, "frequency_cm-1": 31, "speed_km_per_s": 4.4, "lifetime_ps": 12, "percent_of_heat": 1.7}, {"branch": 2, "at": "q = (1/3, 1/17, 0)", "equivalent_wavevectors": 4, "frequency_cm-1": 26, "speed_km_per_s": 2.8, "lifetime_ps": 18, "percent_of_heat": 1.5}, {"branch": 2, "at": "q = (0, 1/17, 0)", "equivalent_wavevectors": 2, "frequency_cm-1": 12, "speed_km_per_s": 2.4, "lifetime_ps": 53, "percent_of_heat": 1.3}], "heat_capacity_weighted_anharmonic_linewidth_percent_of_frequency": 3.3, "cubic_forces_at_classical_thermal_displacements_percent_of_harmonic": 23, "four_phonon_percent_of_heat_carrying_phonons_scattering": 10, "tunnelling_percent_of_conductivity": 10}, "structure": {"cell": {"a": 15.981, "b": 3.851, "c": 10.578, "beta": 118.97}, "sites": [["Y", "4i", 0.0862, 0, 0.4533], ["Y", "4i", 0.367, 0, 0.2128], ["N", "4i", 0.0733, 0, 0.6551], ["Br", "4i", 0.16, 0, 0.0224], ["Br", "4i", 0.4441, 0, 0.7674], ["Cl", "4i", 0.2811, 0, 0.3931]], "relaxed_in": "r²SCAN+rVV10", "starting_structure": "a calculated one from the Open Quantum Materials Database"}, "ground_state": {"method": "r²SCAN+rVV10", "program": "dft", "energy_above_hull_meV_per_atom": 0, "magnetic_order": "none"}, "notes_on_the_results": {"notes": ["The direction of the lowest principal value lies 17° from a.", "The conductivity would be 11% higher without four-phonon scattering, and 3% lower in the relaxation-time approximation.", "Our own correction for the longest sound waves, which phono3py's mesh samples poorly, gives 9% of the conductivity.", "The grains' walls are taken to scatter every phonon. The conductivity in grains includes 0.20 W/(m K) of tunnelling, which was calculated again with the walls' scattering added to the modes' widths. The values by axis within one grain include tunnelling.", "Tunnelling isn't calculated again for the mean values without four-phonon scattering and with one isotope of each element, but is held at 0.20 W/(m K).", "By the fitted force constants, the lowest optical mode at Γ is 72 cm⁻¹, moving the atoms mostly along b, with 83% of its kinetic energy on Br (75% on Br1) and 11% on Y (11% on Y1); and the lowest mode of the waves that double the cell, at q = (0, 0, 1/2), is 26 cm⁻¹, moving the atoms mostly along b, with 52% of its kinetic energy on Y (30% on Y1 and 23% on Y2), 31% on Br (25% on Br2) and 13% on Cl. Under 40 cm⁻¹ the fit can be off by tens of cm⁻¹, and can hide a weak instability. A mode can be low because its atoms are heavy, so these shares needn't show which atom is held most loosely.", "A separate calculation of its harmonic spectrum, by frozen waves, found no imaginary mode at its own wavevectors.", "The remaining notes are on the crystal's structure and ground state.", "The crystal's strongest bonds, judged by their lengths, formed layers before its relaxation, and now form a three-dimensional network."]}, "run_times": {"this_property": ["Drawing of randomly displaced supercells: 2 s on 4 vCPUs (AMD EPYC).", "r²SCAN+rVV10 single point, 122 runs: from 9 s (36 atoms, 2×2×2 k-mesh) to 35 s (60 atoms, 8 k-points) on 16 vCPUs, summing to 32 min.", "r²SCAN DFPT permittivity and Born charges with their ground state (12 atoms, 60 k-points, further k-points of its own for the field's response): 21 s on 16 vCPUs (Intel Xeon).", "phono3py and FourPhonon, phonon Boltzmann transport with three-phonon scattering and randomly sampled four-phonon processes, after a fit of force constants to given forces (12 atoms, 510 three-phonon q-points): 2.9 min on 16 vCPUs (AMD EPYC).", "Together these used 9.5 vCPU-hours."]}}